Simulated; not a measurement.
{"formula": "MgInAlSe4", "space_group": "I-4", "property": "refractive index and optical absorption", "method": {"name": "r²SCAN+rVV10 by independent particles, moved to HSE06's gap, without excitons, local fields, phonons or spin–orbit coupling", "program": "dft", "known_error": "In our tests on 54 crystals with direct gaps over 1.2 eV, it missed the refractive index measured below the gap by 3% on average, while Abbe numbers were about a quarter too high, and absorption near the edge was often only half the measured."}, "notes": ["The onsets share the error of HSE06's gap. In our tests on 150 semiconductors to which it gave 1 to 4 eV, HSE06 missed the measured gap by 0.3 eV on average, and was up to about 1 eV too narrow in ionic ones.", "The remaining notes are on the crystal's structure and ground state.", "The gap in r²SCAN+rVV10 is typically 20 to 30% too narrow, by our tests."], "caution": "Some of these results are doubtful; see the notes after them.", "structure": {"cell": {"a": 5.88, "c": 10.892}, "sites": [["Mg", "2a", 0, 0, 0], ["In", "2b", 0, 0, 0.5], ["Al", "2c", 0, 0.5, 0.25], ["Se", "8g", 0.2483, 0.2485, 0.1409]], "relaxed_in": "r²SCAN+rVV10", "starting_structure": "a calculated one from the Alexandria database"}, "values": {"refractive_index_at_long_wavelengths": 2.35, "electronic_permittivity": 5.51, "refractive_index_at_589_nm": 2.49, "refractive_index_at_589_nm_by_polarisation": {"across c": 2.48, "along c": 2.5}, "birefringence_at_long_wavelengths": 0.01, "birefringence_at_589_nm": 0.02, "abbe_number": 11, "onset_of_direct_absorption_at_1_per_μm_eV": 2.94, "onset_above_band_gap_eV": 0.05, "onset_of_direct_absorption_at_10_per_μm_eV": 3.62, "direct_absorption_at_589_nm_per_μm": 0, "efficiency_of_an_ideal_solar_cell_0.5_μm_thick_by_direct_absorption_percent": 5.2}, "ground_state": {"method": "r²SCAN+rVV10", "program": "dft", "energy_above_hull_meV_per_atom": 4, "magnetic_order": "none"}, "notes_on_the_results": {"notes": ["Every transition is moved up by 0.45 eV, which makes the least direct gap 2.90 eV, as in HSE06. That is also its band gap, to within 0.02 eV.", "The transition across r²SCAN+rVV10's least direct gap, at Γ, is allowed: its Kane energy 2|p|²/m is 5.95 eV, as a mean over polarisations (8.9 across c and 0.00 along c). That is summed over the 2 transitions within about 0.03 eV of the lowest. Another strong transition lies only 0.09 eV higher, and isn't counted.", "Some polarisation reaches 1 per μm at 2.92 eV, and at 3.00 eV all of them do, a spread of 0.08 eV. By axis, it is first reached at 2.92 eV across c and 3.00 eV along c.", "Up to 10 eV, the mean ε₂, smoothed, has peaks of 4.3 at 4.0 eV, 10 at 6.3 eV and 8.3 at 7.7 eV.", "Sunlight (AM1.5G) offers 2.5 mA/cm² above the band gap of 2.89 eV, of which a film 500 nm thick on a mirror, with no reflection at its front, absorbs 2.2. With only the radiative loss of a perfect absorber with that gap, a film's efficiency would be 5.2%.", "Spin–orbit coupling, which is left out, narrows the band gap by 0.08 eV, and may move the onsets by as much."]}, "run_times": {"this_property": ["HSE06 single point with band energies (7 atoms, 4×4×4 k-mesh, bands at 2 k-points): 37 s on 16 vCPUs (Intel Xeon).", "r²SCAN+rVV10 single point with independent-particle optics, 2 runs (7 atoms, 5×5×5 k-mesh): 31 s (1 k-point for the optics, 14 empty bands) and 2.5 min (35 empty bands) on 4 vCPUs (AMD EPYC).", "Together these used 22 vCPU-minutes."]}}